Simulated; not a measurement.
{"formula": "Cu2Ga2Te3Se", "space_group": "C2", "property": "refractive index and optical absorption", "method": {"name": "r²SCAN+rVV10 by independent particles, moved to HSE06's gap, without excitons, local fields, phonons or spin–orbit coupling", "program": "dft", "known_error": "In our tests on 54 crystals with direct gaps over 1.2 eV, it missed the refractive index measured below the gap by 3% on average, while Abbe numbers were about a quarter too high, and absorption near the edge was often only half the measured."}, "notes": ["The onsets share the error of HSE06's gap. In our tests on 80 compounds of Cu or Ag, HSE06 missed the measured gap by 0.35 eV on average, and was usually too narrow.", "The remaining notes are on the crystal's structure and ground state.", "r²SCAN+rVV10 puts Cu's and Ag's filled d levels too high, so such a compound's gap is typically 0.6 to 1.1 eV too narrow, and can close.", "With spin–orbit coupling a gap in r²SCAN+rVV10 is usually too narrow, so it needn't be nearer the real one than the gap without."], "caution": "Some of these results are doubtful; see the notes after them.", "structure": {"cell": {"a": 13.084, "b": 5.904, "c": 5.892, "beta": 116.37}, "sites": [["Cu", "4c", 0.1186, 0, 0.855], ["Ga", "4c", 0.1218, 0.4757, 0.3821], ["Te", "2a", 0, 0.7454, 0], ["Te", "4c", 0.2498, 0.736, 0.7638], ["Se", "2b", 0, 0.2333, 0.5]], "relaxed_in": "r²SCAN+rVV10", "starting_structure": "a calculated one from the Open Quantum Materials Database"}, "values": {"refractive_index_at_long_wavelengths": 3.13, "electronic_permittivity": 9.77, "refractive_index_at_589_nm": 3.82, "refractive_index_at_589_nm_by_polarisation": {"at 47° from c": 3.74, "along b": 3.8, "at 21° from a": 3.91}, "birefringence_at_long_wavelengths": 0.052, "birefringence_at_589_nm": 0.168, "abbe_number": null, "onset_of_direct_absorption_at_1_per_μm_eV": 1.42, "onset_above_band_gap_eV": 0.08, "onset_of_direct_absorption_at_10_per_μm_eV": 2.23, "direct_absorption_at_589_nm_per_μm": 7.2, "efficiency_of_an_ideal_solar_cell_0.5_μm_thick_by_direct_absorption_percent": 30.7}, "ground_state": {"method": "r²SCAN+rVV10", "program": "dft", "energy_above_hull_meV_per_atom": 12, "magnetic_order": "none"}, "notes_on_the_results": {"notes": ["Every transition is moved up by 0.65 eV, which makes the least direct gap 1.34 eV, as in HSE06. That is also its band gap.", "The transition across r²SCAN+rVV10's least direct gap, at Γ, is allowed: its Kane energy 2|p|²/m is 2.6 eV, as a mean over polarisations. Another strong transition lies only 0.07 eV higher, and isn't counted.", "The polarisations' onsets lie close together: their spread, from where one reaches 1 per μm to where all do, is 0.08 eV.", "Up to 8 eV, the mean ε₂, smoothed, has peaks of 11 at 2.6 eV, 10 at 4.6 eV and 12 at 5.4 eV.", "Light of 589 nm lies above the direct gap, so the index there is the real part of a complex one, which we haven't tested and which can change fast with the wavelength. The mean index rises by 0.2319 from 656 to 486 nm, for an Abbe number of 12.2, which doesn't count, since the crystal absorbs at or near those wavelengths.", "Sunlight (AM1.5G) offers 35.0 mA/cm² above the band gap of 1.34 eV, of which a film 500 nm thick on a mirror, with no reflection at its front, absorbs 31.9. With only the radiative loss of a perfect absorber with that gap, a film's efficiency would be 30.7%.", "Spin–orbit coupling, which is left out, narrows the least direct gap by 0.19 eV, and may move the onsets by as much. The absorption at 589 nm could then be much stronger."]}, "run_times": {"this_property": ["HSE06 single point with band energies (8 atoms, 75 k-points, bands at 1 k-point): 89 s on 16 vCPUs (AMD EPYC).", "r²SCAN+rVV10 single point with independent-particle optics, 2 runs (8 atoms, 147 k-points): 54 s (1 k-point for the optics, 13 empty bands) and 13 min (38 empty bands) on 4 vCPUs (AMD EPYC).", "Together these used 80 vCPU-minutes."]}}